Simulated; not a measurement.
{"property": "capture of carriers at a defect's level", "host": "crystalline InGaZnO₄, with Ga and Zn ordered in rows", "formula": "InGaZnO4", "space_group": "P2/m", "defect": "Li on a site of Zn next to N on a site of O", "symbol": "Li_Zn–N_O", "level": "(+1/0)", "lies_on": "site 3 of O's 4 kinds (2 Ga and 2 Zn at a mean 2.03 Å in the crystal)", "series": ["Capture at the levels of Li_Zn–N_O in crystalline InGaZnO₄, with Ga and Zn ordered in rows", "Capture at the (+1/0) level of Li_Zn in crystalline InGaZnO₄, with Ga and Zn ordered in rows, alone and with a neighbouring defect", "Capture at the (+1/0) level of N_O in crystalline InGaZnO₄, with Ga and Zn ordered in rows, alone and with a neighbouring defect"], "method": "Every value is calculated by DFT, and not measured, in our plane-wave PAW DFT code. Each is under its method's name: the screened hybrid HSE06; DD-r²SCAN, which is r²SCAN with a share of 1/ε∞ = 0.247 of unscreened exact exchange; the middle-range hybrid HISS; or plain r²SCAN, whose gap is too narrow. The cell has 168 sites, on r²SCAN's lattice, with one mean-value k-point and smooth cutoffs centred on 510 eV (HSE06 and HISS) and 540 eV (DD-r²SCAN and r²SCAN). Each charge's start came from a search of many sites, shapes and spins in r²SCAN and HSE06, on an earlier build. HSE06 relaxed those starts. To find two states that a downhill path joins, one charge's structure is then given the other charge and relaxed. Each method relaxed both states at those spins, and followed each along the line through the minima, with closed shells kept unpolarised. Lower electronic states were searched for at both minima's structures, and not at the other points. The points take a looser SCF tolerance than the default, which moved a test's energy by under 0.2 meV. Where the carrier leaves its orbital on the defect, the difference of the two curves is extended as a straight line. Levels have Kumagai and Oba's correction (Phys. Rev. B 89, 195205), and count from that method's own band edges. The ions beyond the cell are added, as a second vibration that a point charge displaces, to the relaxation energies, Huang–Rhys factors, light, barriers and cross-sections. Cross-sections follow Alkauskas, Yan and Van de Walle (Phys. Rev. B 90, 075202), on each method's anharmonic curves. All take HSE06's electron–phonon coupling with the bands within 26 meV of the edge, uncorrected for the cell's charge, and a point charge's Sommerfeld factor at HSE06's harmonic mean mass. That analysis is by our own code. There is no spin–orbit coupling, dispersion term, vibrational entropy or narrowing of the gap by vibrations.", "lab_check": {"result": "This kind missed most of the marks that were set before it was compared with measurements. Only its levels passed. The figures are HSE06's, mostly for Si, Ge and GaN, and no gate oxide or silicon nitride was checked.", "levels": "Passed in HSE06 and DD-r²SCAN, and missed in the other two. 55 of 57 were found, and missed by 0.13 eV on average (10% of the gap), and by up to 0.67. DD-r²SCAN's missed by 0.13, HISS's by 0.18 and r²SCAN's by 0.28. Differences within a host missed by 0.14 eV, which is 90% of their mean size, though those over 0.2 eV had the right sign in 93% of pairs. The only three in oxides (Ga₂O₃ and ZnO) were all about 0.4 eV too shallow (34 to 71% of their depth). HSE06's gaps of GaN and AlN are 8% too narrow, and the other hybrids' 5 to 16% too wide. Oxides' gaps may be further off.", "relaxation_energies": "Missed. 20 were too large by 0.17 eV on average (53% of the measured mean), as an offset and not a factor, and the other hybrids' were larger still. In GaN about 0.07 eV of that comes from how the measured ones are defined. Changes within a host were good to 28%, and those over 0.1 eV had the right sign in 96% of pairs. Ten phonon energies were 37% too low, largely as they leave out the ions beyond the cell.", "light": "Missed. All 16 energies were too low, by 0.45 eV on average (17%; DD-r²SCAN's missed by 12% and HISS's by 11%) and by up to 1.3 in ZnO, though changes over 0.2 eV within a host all had the right sign. Ten widths in GaN were within 11% on average, but their order was unreliable.", "cross_sections": "Missed badly. 30 of 44 got a value. The 16 that release under three times their relaxation energy were off by a median factor of 10, and by up to 10⁵. The other 14 were off by a median factor of about 6,000, and by up to 10¹⁰ or more, nearly all too low, as were all 7 at attractive centres.", "barriers": "Missed. The cross-sections' own had a value for only 11, which missed by 0.02 eV on average, or as much as their size. Of the 16 classical barriers on the curves, 8 were under 0.1 eV, and the rest were 0.12 to 2.3 eV. So a high barrier or a small cross-section here doesn't show that the real capture is slow."}, "known_error": "A random sample, of 69 levels of 25 defects, was repeated in HSE06 in a cell about twice as large, at one k-point. In gaps over 2 eV the levels moved by 0.3% of the gap on average, the relaxation energies by 1.5% of their mean and the barriers by 5% of theirs. In narrower gaps those were 1.3%, 7% and 27%, the last mostly in a few cases. Cross-sections typically moved under twofold, but at worst by over 10⁵ (in Ge). By the later, fuller set of those repeats, about one in nine distances between the minima, and one in seven Huang–Rhys factors, moved by 10% or more. Searching 26 crossings in all coordinates changed their barriers by about 20% of their mean, and lowered 5 by over 0.1 eV. In a small cell, VASP's HSE06 repeated 172 sums of the two relaxation energies to 0.3% of their mean in the wider gaps, and to 0.5% in the narrower. In one more it ended in another electronic state, and was 55% higher. A barrier that rests on an extended curve is rough. Searching 61 defects again, with three times the random moves, found a lower state at 7 of their 183 stable charges (4%).", "definitions": "Q is the mass-weighted distance along the straight line from the higher charge's minimum (x = 0) to the lower's (x = 1). A charge's relaxation energy is its energy at the other's structure above its own minimum. Its phonon energy is from the cell's curvature along Q about that minimum, and its Huang–Rhys factor counts the phonons in its relaxation. A barrier on the curves is the least classical energy at which the two states meet, with the carrier at its band's edge. Tunnelling or a crossing off the line can make a real activation energy far lower, and a repulsive centre's field adds to it. Marcus's is (released − λ)²/4λ, for the mean relaxation energy λ, where the two are within twofold. A capture is inverted if it releases more than the final charge's relaxation energy. Light's energies are vertical ones, between the level and that band's edge. They're given where they lie in the gap and both charges keep the carrier on the defect, and don't show that it glows. A width is at half height, for a Gaussian. It takes one vibration along the line for all those in the cell, and so is narrower than they would give wherever soft and stiff ones both take part. A cross-section is for direct capture by many phonons alone, into one final structure, and is the coefficient over √(3kT/m), with the density-of-states mass. It leaves out capture through excited or hydrogen-like states, other vibrations, Auger capture and light, so a real one can be far larger. The carrier is taken to be in its band, though many oxides trap holes by themselves. A host's atom between the sites, with an empty site beside it, has sometimes just swung aside by about 1 Å, with its bonds whole. A small v is a vacancy.", "notes_with_values_in_HSE06_unless_they_name_another_method": ["Some of these results are doubtful; see the notes after them."], "band_gap_eV": {"HSE06": 3.02, "DD-r²SCAN": 4.08, "HISS": 4.04, "r²SCAN": 1.79}, "level_above_valence_band_eV": {"HSE06": 1.59, "DD-r²SCAN": 2.2, "HISS": 2.19, "r²SCAN": 0.62}, "distance_between_the_minima_u½Å": {"HSE06": 3.18, "DD-r²SCAN": 3.33, "HISS": 3.43, "r²SCAN": 3.09}, "longest_move_of_an_atom_Å": {"HSE06": 0.19, "DD-r²SCAN": 0.23, "HISS": 0.25, "r²SCAN": 0.15}, "part_of_each_relaxation_energy_from_ions_beyond_the_cell_eV": 0.26, "states": [{"charge": 1, "net_spin_μB": 1, "structure_in_HSE06": "One Li lies on a 5-fold site of Zn, with 4 O at 1.85 to 2.06 Å. One N lies 0.67 Å from a 4-fold site of O, with 1 O at 1.34 Å and 2 Ga at 1.90 to 2.10 Å. Those two atoms are 3.10 Å apart. Of the host's other atoms, these have drawn apart: O–In from 2.23 to 3.07 Å.", "relaxation_is_a_rough_one_from_an_extended_curve_in": "r²SCAN", "relaxation_energy_eV": {"HSE06": 1.33, "DD-r²SCAN": 1.46, "HISS": 1.56, "r²SCAN": 0.95}, "phonon_energy_meV": {"HSE06": 32, "DD-r²SCAN": 32, "HISS": 31, "r²SCAN": 31}, "Huang_Rhys_factor": {"HSE06": 37.0, "DD-r²SCAN": 41.0, "HISS": 45.0, "r²SCAN": 26.0}}, {"charge": 0, "net_spin_μB": 0, "structure_in_HSE06": "One Li lies on a 5-fold site of Zn, with 4 O at 1.86 to 2.03 Å. One N lies 0.51 Å from a 4-fold site of O, with 1 O at 1.53 Å, 2 Ga at 1.87 to 1.97 Å and 1 Zn at 2.03 Å. Those two atoms are 2.99 Å apart. Of the host's other atoms, these have drawn apart: O–In from 2.23 to 2.94 Å.", "relaxation_energy_eV": {"HSE06": 1.49, "DD-r²SCAN": 1.62, "HISS": 1.7, "r²SCAN": 1.29}, "phonon_energy_meV": {"HSE06": 33, "DD-r²SCAN": 34, "HISS": 35, "r²SCAN": 29}, "Huang_Rhys_factor": {"HSE06": 41.0, "DD-r²SCAN": 44.0, "HISS": 45.0, "r²SCAN": 39.0}}], "electron_capture": {"reaction": "Li_Zn–N_O(+1) + e⁻ → Li_Zn–N_O(0)", "centre": "attractive", "energy_released_eV": {"HSE06": 1.43, "DD-r²SCAN": 1.89, "HISS": 1.85, "r²SCAN": 1.18}, "barrier_on_the_curves_eV": {"HSE06": 0.0, "DD-r²SCAN": 0.01, "HISS": 0.0, "r²SCAN": 0.0}, "Marcus's_barrier_eV": {"HSE06": 0.0, "DD-r²SCAN": 0.02, "HISS": 0.01, "r²SCAN": 0.0}, "emitted_light_eV": {"DD-r²SCAN": 0.27, "HISS": 0.15}, "absorbed_light_that_frees_the_carrier_eV": {"HSE06": 2.76, "DD-r²SCAN": 3.35, "HISS": 3.41}, "doubts_on_the_cross_section": "An attractive centre often captures much faster through its hydrogen-like states.", "direct_multiphonon_cross_section_at_300_K_cm²": {"HSE06": 1.6e-15, "DD-r²SCAN": 1.3e-15, "HISS": 1.7e-15, "r²SCAN": 1.4e-15}, "its_range_among_the_hybrids_in_decades": 0.1, "in_HSE06": {"coupling_eV_per_u½Å": 0.0046, "coupling_taken_at": "Li_Zn–N_O(0)", "Sommerfeld_factor_at_300_K": 6.9, "coefficient_at_300_K_cm³_per_s": 3.6e-08, "cross_section_cm²": {"150 K": 3.7e-15, "450 K": 8.9e-16}, "its_activation_energy_near_300_K_eV": -0.03}}, "hole_capture": {"reaction": "Li_Zn–N_O(0) + h⁺ → Li_Zn–N_O(+1)", "centre": "neutral", "energy_released_eV": {"HSE06": 1.59, "DD-r²SCAN": 2.2, "HISS": 2.19, "r²SCAN": 0.62}, "barrier_rests_on_an_extended_curve_in": "HSE06, DD-r²SCAN and r²SCAN", "barrier_on_the_curves_eV": {"HSE06": 0.02, "r²SCAN": 0.04}, "Marcus's_barrier_eV": {"HSE06": 0.01, "DD-r²SCAN": 0.07, "HISS": 0.05, "r²SCAN": 0.06}, "emitted_light_eV": {"HSE06": 0.26, "DD-r²SCAN": 0.73, "HISS": 0.63}, "its_width_at_0_K_eV": {"DD-r²SCAN": 0.5}, "absorbed_light_that_frees_the_carrier_eV": {"DD-r²SCAN": 3.81, "HISS": 3.89}, "direct_multiphonon_cross_section_at_300_K_cm²": {"HSE06": 9.5e-15, "DD-r²SCAN": 5.1e-16, "HISS": 1.3e-15, "r²SCAN": 3.5e-15}, "its_range_among_the_hybrids_in_decades": 1.3, "in_HSE06": {"coupling_eV_per_u½Å": 0.02, "coupling_taken_at": "Li_Zn–N_O(+1)", "Sommerfeld_factor_at_300_K": 1.0, "coefficient_at_300_K_cm³_per_s": 7.7e-08, "cross_section_cm²": {"150 K": 1.2e-14, "450 K": 8e-15}, "its_activation_energy_near_300_K_eV": -0.01}}, "agreement_between_methods": {"the_level_lies": {"in the gap's upper half": "HSE06, DD-r²SCAN and HISS", "in the gap's lower half": "r²SCAN"}, "the_lower_barrier_on_the_curves_is": {"neither, within 0.05 eV or both too high": "HSE06 and r²SCAN", "the electron's": "DD-r²SCAN and HISS"}, "the_electron's_capture_is": {"not inverted": "HSE06 and r²SCAN", "inverted": "DD-r²SCAN and HISS"}, "the_hole's_capture_is": {"inverted": "HSE06, DD-r²SCAN and HISS", "not inverted": "r²SCAN"}, "range_of_λ_among_the_hybrids_as_percent_of_its_mean": 15}, "atoms_in_HSE06": {"orbital_that_takes_the_carrier": "By Löwdin's projections at x = 0.5 and one k-point, which can make like atoms differ, it has 44% on N1 (mostly p) and 32% on O1 (mostly p), and 1% on the half of the atoms that is furthest from the defect.", "bonds_and_near_distances_that_change_most_Å_from_+1_to_0": ["Zn1–N1 2.346 → 2.030", "O1–N1 1.337 → 1.534", "O1–Ga1 2.293 → 2.127", "Zn1–O4 2.213 → 2.344", "Ga2–N1 2.099 → 1.973", "Ga3–O8 2.333 → 2.226"], "columns": "atom | place at x = 0, in Å from the defect's middle | move to x = 1, in Å | moments at x = 0 and 1, in μB | Bader charges likewise", "nearest_atoms": ["Li1 | -0.23 0.04 -1.53 | 0.01 0.00 0.01 | 0.00 0.00 | 0.89 0.89", "N1 | 0.23 -0.04 1.53 | -0.17 0.01 -0.08 | 0.46 0.00 | -0.60 -0.96", "O1 | 0.74 -0.41 2.71 | 0.08 -0.04 0.01 | 0.36 0.00 | -0.73 -0.94", "O2 | -0.25 0.03 -3.38 | 0.00 0.01 0.00 | 0.00 0.00 | -1.34 -1.33", "Ga1 | 1.63 -1.01 0.69 | -0.08 0.07 0.10 | 0.02 0.00 | 1.91 1.94", "O3 | -0.15 1.84 -0.78 | 0.00 0.02 -0.06 | 0.01 0.00 | -1.36 -1.36", "O4 | -1.88 -0.92 -0.93 | -0.01 -0.01 -0.10 | 0.01 0.00 | -1.36 -1.37", "O5 | 1.56 -0.90 -1.15 | -0.02 0.01 0.05 | 0.00 0.00 | -1.37 -1.37", "Ga2 | -0.18 2.00 1.28 | 0.04 -0.07 -0.01 | 0.03 0.00 | 1.94 1.93", "Zn1 | -1.92 -0.94 1.29 | 0.15 0.05 0.03 | 0.05 0.00 | 1.34 1.31", "O6 | -0.27 2.06 3.22 | 0.01 0.01 0.01 | 0.00 0.00 | -1.32 -1.33", "O7 | -1.90 -0.84 3.28 | -0.04 -0.03 0.06 | 0.02 0.00 | -1.30 -1.30", "O8 | 3.12 0.00 0.92 | 0.00 0.02 -0.05 | 0.00 0.00 | -1.33 -1.34", "Ga3 | 3.16 0.07 -1.41 | -0.02 -0.01 0.06 | 0.00 0.00 | 1.98 1.98"]}, "curves_in_HSE06": {"columns": "x | Q in u½Å | the cell's energy in eV above its own minimum, of Li_Zn–N_O(+1) | of Li_Zn–N_O(0). Brackets mark a point that the curve leaves out, as one charge's electrons are changing their state there or before it, and a dash one that wasn't obtained.", "points": ["-1.35 | -4.29 | 2.595 | –", "-1.00 | -3.19 | 1.408 | (4.115)", "-0.67 | -2.13 | 0.613 | (3.166)", "-0.34 | -1.09 | 0.154 | 2.180", "0.00 | 0.00 | 0.000 | 1.225", "0.25 | 0.79 | 0.076 | 0.694", "0.50 | 1.59 | 0.294 | 0.312", "0.75 | 2.38 | 0.634 | 0.079", "1.00 | 3.18 | 1.066 | 0.000", "1.33 | 4.24 | (1.682) | 0.148", "1.67 | 5.30 | (2.250) | 0.617", "1.99 | 6.32 | – | 1.424", "2.31 | 7.34 | – | 2.634"]}, "host_crystal": {"primitive_cell_Å": ["6.6346 0.0248 0.0275", "-1.6479 2.8543 0.0000", "1.6985 0.9806 8.6074"], "supercell_matrix": [[-2, -3, 1], [0, 3, -1], [-1, -3, -1]], "nearest_image_Å": 13.2, "means_over_directions_in_r²SCAN": {"optical_permittivity": 4.05, "static_permittivity": 11.9, "mean_longitudinal_optical_phonon_meV": 70}, "masses_of_one_band_and_valley_in_HSE06": {"electron": {"density_of_states": 0.25, "harmonic_mean": 0.25}, "hole": {"density_of_states": 2.1, "harmonic_mean": 1.7}}}, "notes_on_the_results": {"notes_with_values_in_HSE06_unless_they_name_another_method": ["Li_Zn–N_O(+1) is never the lowest charge (a negative U), by at least 0.00 eV: +3 and -1 are equal at 1.29 eV from the valence band's edge, though their lowest states and its own aren't all on one kind of site.", "Li_Zn–N_O(0) is never the lowest charge (a negative U), by at least 0.30 eV: +3 and -1 are equal at 1.29 eV from the valence band's edge, though their lowest states and its own aren't all on one kind of site.", "In r²SCAN the search's lowest Li_Zn–N_O(0) had a net spin of 2 μB, but that method's values here are at HSE06's spin."]}, "run_times": ["HSE06 relaxation and search for lower electronic states in our DFT code, 3 runs (168 atoms): 24 to 29 s each on one H100.", "HSE06 in our DFT code: both charges' relaxations, the points of both curves, and the searches for lower electronic states (168 atoms): 284 s on one H100.", "HSE06 relaxation of the perfect supercell, and band edges in the primitive cell, in our DFT code (168 atoms): 20 s on one H200.", "HSE06 electron–phonon couplings with the band edges in our DFT code (168 atoms): 161 s on one H100.", "DD-r²SCAN in our DFT code: both charges' relaxations, the points of both curves, and the searches for lower electronic states (168 atoms): 279 s on one H100.", "DD-r²SCAN relaxation of the perfect supercell, and band edges in the primitive cell, in our DFT code (168 atoms): 27 s on one H200.", "HISS in our DFT code: both charges' relaxations, the points of both curves, and the searches for lower electronic states (168 atoms): 301 s on one H100.", "HISS relaxation of the perfect supercell, and band edges in the primitive cell, in our DFT code (168 atoms): 41 s on one H200.", "r²SCAN in our DFT code: both charges' relaxations, the points of both curves, and the searches for lower electronic states (168 atoms): 959 s on 32 vCPUs (AMD EPYC 9755).", "r²SCAN relaxation of the perfect supercell, and band edges in the primitive cell, in our DFT code (168 atoms): 18 s on 32 vCPUs (AMD EPYC)."]}